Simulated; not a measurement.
{"material": "amorphous Sc₀.₉Ba₀.₁O₁.₄₅ on 4H-SiC", "family": "amorphous insulators on GaN and silicon carbide", "design": {"channel": "4H-SiC", "host": "Sc", "guest": "Ba", "share": 0.1, "nitrogen": 0}, "what": "one cell of amorphous Sc₀.₉Ba₀.₁O₁.₄₅", "formula": "Ba4Sc38O61", "method": "Quenched from the melt with the learned potential PET-MAD, which also gave the vibrations, and relaxed with its cell in r²SCAN (our DFT code). The gap with vibrations is from one snapshot, so its difference from the gap at rest is noisy. A gap is at Γ. It passes over one filled level for every 20 anions, and up to as many empty ones that are spread over fewer than ten atoms. Our DFT code is version 0.2.0, and VASP is version 6.6.1, in our patched build r10. PET-MAD gives forces in two ways, as the gradient of its energy and by a quicker direct prediction, which needn't agree with it. This cell was quenched with the gradient, and the glasses in the method's own check against measurements with the direct forces. The optical permittivity is from r²SCAN in VASP.", "check_against_measurements": {"summary": "Barriers for holes were compared with 18 photoemission values from three groups, mostly of simple oxides on GaN. A change of insulator within one group's values was 0.63 eV off, against 1.03 eV for predicting no change, but among the metal oxides alone it was hardly better than predicting no change. Barriers for electrons failed the same check (1.6 eV off, no better than no change), and oxynitrides, the interface's own dipole and the other properties are unchecked.", "properties": {"barrier for holes": {"bar": "missed, with an error in a change of 0.63 eV, where 0.5 was allowed and predicting no change gives 1.03", "least_change_taken_as_resolved": "0.65 eV"}}, "failed": {"barrier for electrons": "an error in a change of 1.63 eV, against a bar of 0.50 and 1.60 for predicting no change"}}, "known_limit": "Against 12 measured cases on GaN and SiC, ten of this method's conduction edges were within about 0.8 eV, as often high as low. MgO's was about 3 eV too low, and that of an oxide of Al and Ti 1.5 eV too high. So a change in the barrier for electrons between insulators was no better than predicting none.", "caveats": ["By our own rule, a cell is partly crystallised if its cations' strongest Bragg peak is over half a perfect crystal's. Glassy ones have 0.15 to 0.4 of it, and some lie between.", "The hybrid's gaps of these glasses can miss those of real films by about 2 eV either way. Silica's is 9.9 eV against a measured 8.9 (Afanas'ev and Stesmans, 2000), and MgO's barriers on GaN are 2.3 eV for holes and 0.1 for electrons, against a measured 1.2 and 2.8 (Supardan and colleagues, 2019)."], "quench_ps": 13.8, "partly_crystallised": false, "density_g_cm3": 3.851, "optical_permittivity_zz": 4.067, "gap_ev": {"r2scan": 4.339, "hse06": 5.444, "dielectric_dependent_pbe0": 6.155, "dielectric_dependent_pbe0_with_vibrations": 5.971}, "cations": {"Ba": {"anions_around": 7.25, "median_bond_angstrom": 2.841}, "Sc": {"anions_around": 5.5, "median_bond_angstrom": 2.086}}, "largest_force_left_ev_angstrom": 0.034, "structure_from_learned_potential": {"lattice_angstrom": [[11.194, 0.0, 0.0], [0.0, 11.194, 0.0], [0.0, 0.0, 11.194]], "sites_fractional": [["O", 0.7153, 0.0466, 0.8806], ["Sc", 0.477, 0.2489, 0.6378], ["Sc", 0.5785, 0.5004, 0.548], ["O", 0.0574, 0.0065, 0.2154], ["Sc", 0.5918, 0.3295, 0.3086], ["O", 0.1433, 0.1186, 0.6057], ["O", 0.5101, 0.1695, 0.2604], ["Sc", 0.8811, 0.0637, 0.988], ["O", 0.304, 0.076, 0.1017], ["O", 0.9084, 0.4736, 0.7549], ["Sc", 0.2035, 0.717, 0.3029], ["O", 0.5545, 0.3211, 0.4889], ["O", 0.4504, 0.1004, 0.5479], ["O", 0.7584, 0.4213, 0.5701], ["Sc", 0.8044, 0.0201, 0.712], ["Sc", 0.3915, 0.9144, 0.0995], ["O", 0.444, 0.41, 0.2084], ["O", 0.2476, 0.216, 0.309], ["Sc", 0.6503, 0.8488, 0.4559], ["O", 0.4707, 0.1356, 0.7844], ["O", 0.0364, 0.7642, 0.2372], ["Sc", 0.1404, 0.0065, 0.7478], ["O", 0.8631, 0.7784, 0.447], ["Sc", 0.3692, 0.2346, 0.1745], ["O", 0.6794, 0.222, 0.7025], ["O", 0.6789, 0.773, 0.9874], ["O", 0.6188, 0.5095, 0.3678], ["O", 0.8579, 0.1285, 0.5716], ["O", 0.9899, 0.1947, 0.051], ["O", 0.4192, 0.9647, 0.9298], ["Sc", 0.6836, 0.7491, 0.7098], ["Sc", 0.3728, 0.4906, 0.7468], ["Sc", 0.6979, 0.7965, 0.1663], ["O", 0.0636, 0.8499, 0.7018], ["O", 0.7687, 0.1371, 0.1082], ["O", 0.3955, 0.7468, 0.0018], ["O", 0.318, 0.341, 0.6457], ["Sc", 0.9795, 0.5668, 0.2379], ["O", 0.3067, 0.9254, 0.7024], ["Sc", 0.7661, 0.6288, 0.3819], ["Sc", 0.6594, 0.0783, 0.229], ["O", 0.9568, 0.0371, 0.8188], ["O", 0.6632, 0.6786, 0.5424], ["O", 0.2166, 0.3035, 0.0754], ["O", 0.6655, 0.9345, 0.6177], ["Sc", 0.7284, 0.2466, 0.5273], ["Ba", 0.2524, 0.4186, 0.4149], ["O", 0.4412, 0.4984, 0.9172], ["Sc", 0.938, 0.4694, 0.5687], ["Sc", 0.8524, 0.2845, 0.1894], ["Sc", 0.1096, 0.1751, 0.199], ["O", 0.7469, 0.9333, 0.2994], ["Sc", 0.479, 0.9718, 0.6584], ["Sc", 0.1001, 0.2943, 0.9542], ["O", 0.2656, 0.6435, 0.7867], ["Sc", 0.006, 0.1492, 0.4828], ["O", 0.044, 0.6116, 0.5992], ["O", 0.0524, 0.3331, 0.5549], ["Sc", 0.3502, 0.1302, 0.9278], ["Sc", 0.0796, 0.5782, 0.7728], ["O", 0.5289, 0.8072, 0.7922], ["O", 0.9531, 0.4318, 0.1251], ["O", 0.5807, 0.5862, 0.0923], ["O", 0.157, 0.553, 0.2541], ["Sc", 0.1, 0.8827, 0.1036], ["Sc", 0.3624, 0.7234, 0.5207], ["O", 0.6881, 0.359, 0.9185], ["O", 0.5733, 0.9409, 0.121], ["Ba", 0.8245, 0.5668, 0.9879], ["O", 0.0195, 0.9648, 0.4542], ["Sc", 0.617, 0.2006, 0.8733], ["Sc", 0.9314, 0.8989, 0.3183], ["Sc", 0.5374, 0.6556, 0.9316], ["Ba", 0.2486, 0.5512, 0.0341], ["Sc", 0.5091, 0.5924, 0.2581], ["Sc", 0.3141, 0.8139, 0.8462], ["O", 0.4781, 0.2393, 0.0032], ["O", 0.1976, 0.7778, 0.4711], ["O", 0.1639, 0.8945, 0.9222], ["Sc", 0.598, 0.9175, 0.932], ["Sc", 0.5584, 0.4059, 0.0457], ["O", 0.0226, 0.6681, 0.9117], ["O", 0.9842, 0.2248, 0.3141], ["Sc", 0.028, 0.7888, 0.5442], ["O", 0.1543, 0.4181, 0.826], ["O", 0.5399, 0.416, 0.7068], ["O", 0.9269, 0.8984, 0.0306], ["O", 0.8237, 0.838, 0.765], ["Ba", 0.2834, 0.0163, 0.4257], ["O", 0.4714, 0.8592, 0.5019], ["O", 0.7336, 0.2162, 0.3454], ["O", 0.367, 0.6464, 0.3548], ["O", 0.6717, 0.5961, 0.8024], ["Sc", 0.976, 0.8359, 0.8613], ["O", 0.6087, 0.7393, 0.308], ["O", 0.2603, 0.838, 0.1902], ["Sc", 0.1624, 0.2795, 0.6881], ["Sc", 0.726, 0.4246, 0.7559], ["O", 0.8181, 0.6663, 0.2092], ["O", 0.4129, 0.5686, 0.5858], ["O", 0.693, 0.3711, 0.1646], ["O", 0.9083, 0.5209, 0.3923], ["O", 0.1874, 0.1717, 0.8441]]}, "structure_after_r2scan": {"lattice_angstrom": [[11.054, 0.023, 0.204], [0.023, 11.204, -0.128], [0.204, -0.128, 11.265]], "sites_fractional": [["O", 0.7112, 0.0461, 0.8773], ["Sc", 0.4734, 0.2517, 0.64], ["Sc", 0.5777, 0.5013, 0.5484], ["O", 0.0487, 0.002, 0.2114], ["Sc", 0.5897, 0.3273, 0.3099], ["O", 0.1476, 0.1194, 0.6065], ["O", 0.5009, 0.1656, 0.2673], ["Sc", 0.8805, 0.065, 0.9856], ["O", 0.2925, 0.0765, 0.1102], ["O", 0.9104, 0.47, 0.7498], ["Sc", 0.2066, 0.7212, 0.3063], ["O", 0.5527, 0.3225, 0.4888], ["O", 0.4656, 0.0996, 0.5485], ["O", 0.7596, 0.4161, 0.5678], ["Sc", 0.8068, 0.0203, 0.7083], ["Sc", 0.3861, 0.9189, 0.0966], ["O", 0.4465, 0.4075, 0.2147], ["O", 0.2386, 0.2174, 0.3141], ["Sc", 0.6573, 0.8422, 0.4569], ["O", 0.4555, 0.1481, 0.7874], ["O", 0.036, 0.759, 0.2352], ["Sc", 0.1451, 0.0117, 0.7478], ["O", 0.8593, 0.776, 0.4447], ["Sc", 0.3666, 0.2373, 0.1802], ["O", 0.67, 0.2219, 0.6997], ["O", 0.6844, 0.7705, 0.9852], ["O", 0.6193, 0.5059, 0.3673], ["O", 0.8602, 0.1333, 0.5723], ["O", 0.9802, 0.201, 0.0592], ["O", 0.4211, 0.9762, 0.9313], ["Sc", 0.6885, 0.747, 0.7071], ["Sc", 0.3678, 0.4916, 0.7489], ["Sc", 0.7005, 0.7893, 0.1642], ["O", 0.0742, 0.8515, 0.702], ["O", 0.7602, 0.1227, 0.1129], ["O", 0.3989, 0.754, 0.9952], ["O", 0.3131, 0.3434, 0.6464], ["Sc", 0.9908, 0.568, 0.2286], ["O", 0.3126, 0.9235, 0.701], ["Sc", 0.7693, 0.6215, 0.376], ["Sc", 0.6482, 0.066, 0.2347], ["O", 0.9561, 0.0372, 0.8167], ["O", 0.666, 0.6724, 0.5426], ["O", 0.2222, 0.2931, 0.0708], ["O", 0.6709, 0.9324, 0.6177], ["Sc", 0.7248, 0.242, 0.5261], ["Ba", 0.2511, 0.4248, 0.4225], ["O", 0.441, 0.4992, 0.9196], ["Sc", 0.9394, 0.4686, 0.5628], ["Sc", 0.8433, 0.2596, 0.1986], ["Sc", 0.112, 0.1671, 0.1949], ["O", 0.7449, 0.9277, 0.3011], ["Sc", 0.4855, 0.9734, 0.6602], ["Sc", 0.0869, 0.3221, 0.9744], ["O", 0.266, 0.6481, 0.7858], ["Sc", 0.0137, 0.1516, 0.4826], ["O", 0.0424, 0.6135, 0.596], ["O", 0.0563, 0.3329, 0.5551], ["Sc", 0.3353, 0.1419, 0.9369], ["Sc", 0.0787, 0.5796, 0.7684], ["O", 0.5335, 0.8091, 0.7934], ["O", 0.0055, 0.4541, 0.0835], ["O", 0.5793, 0.587, 0.0938], ["O", 0.1661, 0.5557, 0.2578], ["Sc", 0.0948, 0.8756, 0.1004], ["Sc", 0.3568, 0.7278, 0.5304], ["O", 0.6849, 0.356, 0.9155], ["O", 0.5682, 0.9326, 0.1261], ["Ba", 0.8267, 0.5588, 0.9844], ["O", 0.0174, 0.9649, 0.4564], ["Sc", 0.6073, 0.1985, 0.871], ["Sc", 0.9307, 0.8975, 0.3221], ["Sc", 0.5403, 0.6536, 0.9318], ["Ba", 0.244, 0.5639, 0.0315], ["Sc", 0.5096, 0.5914, 0.2632], ["Sc", 0.3179, 0.8173, 0.8445], ["O", 0.4759, 0.2403, 0.0111], ["O", 0.1955, 0.7856, 0.4734], ["O", 0.1655, 0.8958, 0.9239], ["Sc", 0.598, 0.9146, 0.9362], ["Sc", 0.5578, 0.4056, 0.048], ["O", 0.0174, 0.6731, 0.9054], ["O", 0.9809, 0.2213, 0.3148], ["Sc", 0.0239, 0.7931, 0.5491], ["O", 0.1569, 0.4253, 0.8301], ["O", 0.5374, 0.4202, 0.7062], ["O", 0.923, 0.9007, 0.0266], ["O", 0.834, 0.8369, 0.7479], ["Ba", 0.2973, 0.0213, 0.4272], ["O", 0.4753, 0.8567, 0.5071], ["O", 0.7282, 0.2075, 0.3427], ["O", 0.368, 0.653, 0.3619], ["O", 0.6753, 0.5957, 0.7994], ["Sc", 0.9756, 0.8386, 0.8566], ["O", 0.6143, 0.733, 0.3103], ["O", 0.2575, 0.8339, 0.1849], ["Sc", 0.1563, 0.2818, 0.6971], ["Sc", 0.7236, 0.4223, 0.7529], ["O", 0.8221, 0.658, 0.203], ["O", 0.4086, 0.5691, 0.5861], ["O", 0.7004, 0.3669, 0.1644], ["O", 0.9146, 0.5149, 0.3824], ["O", 0.1786, 0.1753, 0.8462]]}, "run_times": ["r²SCAN and HSE06 on the channel's crystal in our DFT code (8 atoms): 8 s on 16 vCPUs (Intel Xeon).", "melt and quench of the insulator on the channel with PET-MAD, 10 runs (278 atoms): 634 to 1,672 s each on 16 vCPUs (AMD EPYC, Intel Xeon).", "r²SCAN relaxation of the stack in our DFT code, 10 runs (374 atoms): 178 to 445 s each on 16 vCPUs (AMD EPYC, Intel Xeon).", "melt, quench and vibrations of the glass with PET-MAD, on its energy's gradient, 6 runs (103 atoms): 3,689 to 4,053 s each on 4 vCPUs (AMD EPYC).", "r²SCAN relaxation of the glass in our DFT code, 6 runs (103 atoms): 90 to 482 s each on 16 vCPUs (AMD EPYC, Intel Xeon).", "levels of the glass in our DFT code, once with HSE06 and twice with dielectric-dependent PBE0, 6 runs (103 atoms): 260 to 535 s each on 16 vCPUs (AMD EPYC, Intel Xeon)."]}